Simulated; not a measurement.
{"formula": "Rb2PaUSe4", "space_group": "P2/m", "property": "band gap", "method": {"name": "HSE06, without phonons or spin–orbit coupling", "program": "dft", "known_error": "In our tests HSE06 left no gap in two magnets that are measured to have one of about 1 eV or more."}, "notes": ["The calculation keeps the crystal's symmetry, so it could miss a gap that needs orbitals or charges to order, or atoms to pair.", "The remaining notes are on the crystal's structure and ground state.", "Few compounds of Pa have been made, so a missing competing phase is likelier than usual.", "A partly filled 5f shell has several states in r²SCAN, and a calculation can end in one that is up to 0.1 eV per atom above the lowest, with another gap and another ranking of the magnetic orders.", "The ground state's moments on protactinium and uranium are the spins alone, without the orbital moments that spin–orbit coupling brings. The real moments on protactinium and uranium, and their order, may be quite different, or they may vanish.", "r²SCAN puts the filled 5f levels of protactinium and uranium too high and the empty ones too low, which can close a gap.", "r²SCAN+rVV10 can give a metal moments that are too large, or that the real one lacks, and can choose the wrong order."], "caution": "Some of these results are doubtful; see the notes after them.", "structure": {"cell": {"a": 7.33, "b": 4.188, "c": 8.402, "beta": 106.52}, "sites": [["Rb", "1a", 0, 0, 0], ["Rb", "1e", 0.5, 0.5, 0], ["Pa", "1f", 0, 0.5, 0.5], ["U", "1g", 0.5, 0, 0.5], ["Se", "2m", 0.2333, 0, 0.7053], ["Se", "2n", 0.2606, 0.5, 0.2947]], "relaxed_in": "r²SCAN+rVV10", "starting_structure": "a calculated one from the Alexandria database"}, "values": {"band_gap_eV": 0.0}, "ground_state": {"method": "r²SCAN+rVV10", "program": "dft", "energy_above_hull_meV_per_atom": 15, "band_gap_eV": 0.0, "band_gap_with_spin_orbit_eV": 0.0, "magnetic_order": "antiferromagnetic", "kind_of_order_is_decided_in_this_method": false}, "notes_on_the_results": {"notes": ["HSE06's state is the lower of two that were found with the d or f orbitals filled differently, by 19 meV per atom.", "The remaining notes are on the crystal's structure and ground state.", "The magnetic order is undecided, since the lowest states are too close to rank with confidence.", "Spin–orbit coupling takes the ground state's density of states at the Fermi level from 0.35 to 0.42 per eV per atom."]}, "run_times": {"this_property": ["HSE06 single point with band energies, 2 runs (16 atoms, 32 k-points, bands at 7 k-points, spin-polarised): 14 to 47 min each on 32 vCPUs (Intel Xeon).", "PBEsol+U single point, 3 runs (16 atoms, 6 k-points, spin-polarised): 39 s to 6.4 min each on 4 vCPUs (Intel Xeon), summing to 7.8 min.", "PBEsol+U search for the lowest filling of the orbitals (16 atoms, 6 k-points, spin-polarised, light settings): 7.8 min on 4 vCPUs (Intel Xeon).", "HSE06 single point with band energies, with its SCF unconverged, 4 runs (16 atoms, 32 k-points, bands at 7 k-points, spin-polarised): 4.7 to 13 min each on 32 vCPUs (Intel Xeon), summing to 32 min.", "Together these used 51 vCPU-hours."]}}